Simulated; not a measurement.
{"material": "amorphous SiO₂/largely crystalline HfO₂ with an oxide layer of Zr", "family": "dipole layers between amorphous silica and largely crystalline hafnia", "design": {"dopant": "Zr", "codopant": null, "share": 50}, "added_cations_1e14_per_cm2": {"Zr": 7.26}, "method": "Learned potentials made this structure. NEP89 quenched the two films, and PET-MAD relaxed them, and then, with every mass set to 25 u, melted the middle of the stack at 5000 K, held it at 3200 K for 4.5 ps, cooled it to 1400 K in 9 ps and then to 100 K, and relaxed it. r²SCAN at 500 eV (PAW, Γ point, dipole correction) then relaxed it for up to 12 steps, towards 0.12 eV/Å. Atoms tagged 0 stayed where the potentials put them, and those tagged 2 moved as one body. The undoped stacks' and crystalline oxides' values were calculated beforehand in the DFT code, with the same PAW files. A threshold shift is the vacuum step of a blank, which is the same stack with a layer of HfO₂, less this stack's.", "check_against_measurements": "This method missed its check: for six elements, differences between mean shifts were 0.32 V off, where 0.25 was allowed and predicting no change gives 0.44. That supports a large change's direction, and not its size. The other quantities are unchecked. No measured shift was compared for Zr.", "limits": "There is no silicon channel, gate metal or fixed charge, and the layer was put at the interface by hand. The potentials have no explicit long-range electrostatics. PET-MAD's energies favour large dipoles more than r²SCAN's do, so it probably exaggerates differences between layers. The slab's free faces can set its gap. The melt's height is fixed by an assumed volume for each oxide, which the added thickness mostly repeats.", "note": "This is one small glass. Its step scatters from glass to glass by 0.6 to 1.2 V, depending on the layer, so only the mean of many is a prediction. A state's shares are as the DFT code divides it among the atoms, and another division would give other shares.", "zero_of_the_shifts": "The blank only adds HfO₂ to HfO₂, which should shift nothing, yet its vacuum step lies 0.26 ± 0.05 V from that of the stack with no layer, for an unknown cause. So the zero of these shifts is unsure by about that much, and those from the blank were mostly more negative than the measured ones. This layer's mean shift is negative from the blank and positive from the stack with no layer, so the calculation doesn't show which way it moves a threshold.", "threshold_shift_of_all_cells_V": {"mean": -0.075, "standard_error": 0.065, "cells": 125, "mean_from_the_stack_with_no_layer": 0.199}, "r2SCAN": {"vacuum_step_hafnia_less_silica_eV": -1.53, "slab_gap_eV": 4.49, "highest_filled_state_shares": {"O": 0.96, "Si": 0.0, "Hf": 0.04, "Zr": 0.0}, "lowest_empty_state_shares": {"O": 0.36, "Si": 0.01, "Hf": 0.07, "Zr": 0.57}, "threshold_shift_V": -0.029, "largest_force_left_eV_per_angstrom": 0.063, "dopants": {"Zr": {"effective_coordination_number": 4.56, "oxygen_bond_angstrom": 2.027, "share_of_its_oxygens_on_Si": 0.24, "share_of_its_oxygens_on_Hf": 0.48}}, "Si_O_Si_bridges": 45, "oxygens_on_one_Si": 6, "O_O_bonds": 0}, "structure_from_the_learned_potentials": {"cell_angstrom": [10.5, 10.5, 29.0], "elements": "O O Si O O O O Si Si O O Si O O O Si O O Si Si Si O O Si O O O Si O O Si Si O O O O O Si Si O O O Si Si O O Si O O Si O O O O O O O O O Si O Si Si O O O O Si Si O O Si O Hf O Hf O Hf Hf O O Hf Hf O O O O Hf O O O O O O O Hf O Hf O Hf O Hf O O Hf O O Hf O O O Hf O Hf O O O O O Hf O O O Hf O O O O Hf Hf O Hf Hf Hf O O O Hf O O O O O Hf Zr Zr O Zr O O O O O O Zr Zr O O O O O Zr O O Zr O O Zr", "tags": "011101000101001110010010000011001100010010101110111010100001101011110111112211121121222211222112111112122111222222221111121112121221121222211222111111111111111111111111", "positions_angstrom": [[2.293, 9.936, 7.081], [7.79, 0.663, 9.993], [4.772, 7.552, 11.901], [3.133, 5.015, 10.77], [10.026, 10.475, 7.286], [8.421, 8.692, 12.757], [7.614, 9.796, 5.977], [3.198, 8.731, 6.486], [0.568, 2.601, 8.554], [3.863, 1.17, 12.469], [9.346, 1.275, 5.189], [3.201, 10.183, 12.6], [1.461, 1.271, 8.561], [9.196, 4.045, 5.32], [5.801, 2.76, 11.692], [6.266, 6.423, 9.718], [6.306, 7.278, 12.46], [6.15, 9.936, 8.133], [1.002, 10.329, 7.98], [6.446, 4.182, 12.106], [3.392, 6.002, 7.362], [3.493, 7.612, 7.639], [5.62, 4.728, 13.452], [0.441, 7.893, 5.686], [5.853, 1.203, 6.171], [0.282, 7.858, 7.328], [1.754, 5.787, 7.429], [6.083, 5.442, 6.628], [7.47, 7.482, 10.167], [5.22, 0.467, 10.438], [0.398, 6.431, 8.138], [9.341, 2.633, 6.11], [6.463, 5.086, 10.709], [3.7, 2.6, 10.099], [2.081, 8.043, 5.414], [0.166, 2.857, 7.012], [4.703, 9.292, 6.004], [3.069, 3.984, 9.557], [6.062, 10.117, 6.516], [10.09, 9.16, 5.105], [3.604, 6.665, 12.615], [6.029, 2.026, 8.632], [2.655, 5.383, 12.253], [9.2, 10.286, 5.881], [1.07, 9.269, 9.215], [1.514, 3.752, 9.156], [0.815, 9.529, 10.775], [9.614, 5.577, 7.542], [10.048, 10.474, 10.824], [4.615, 1.788, 11.171], [9.768, 2.342, 9.476], [6.267, 6.156, 8.071], [1.056, 5.683, 12.157], [4.55, 5.86, 6.161], [2.098, 10.201, 11.432], [10.116, 6.56, 5.174], [7.469, 5.895, 5.855], [5.995, 3.833, 6.632], [8.076, 2.392, 7.089], [6.345, 0.577, 9.298], [4.335, 9.06, 12.275], [9.087, 5.544, 5.966], [9.172, 1.294, 10.573], [3.85, 4.76, 8.332], [0.523, 8.169, 11.602], [9.053, 6.445, 11.88], [4.913, 7.172, 10.298], [0.077, 6.641, 11.32], [6.465, 2.39, 7.114], [7.856, 4.049, 12.925], [0.279, 6.419, 9.723], [7.795, 7.551, 11.79], [6.35, 4.718, 20.127], [8.214, 0.859, 19.781], [4.633, 0.567, 21.886], [8.125, 1.829, 23.465], [0.398, 1.316, 14.911], [0.998, 6.074, 19.743], [2.808, 3.453, 18.634], [6.371, 2.98, 23.894], [8.13, 4.42, 18.255], [6.412, 8.653, 18.609], [9.871, 4.415, 22.362], [1.187, 2.163, 18.235], [4.632, 5.817, 21.88], [9.878, 0.538, 23.839], [1.122, 0.572, 21.881], [4.627, 7.076, 23.462], [2.902, 9.987, 20.119], [8.039, 7.39, 18.223], [9.88, 8.23, 23.892], [8.128, 8.545, 22.078], [4.63, 8.544, 22.073], [6.432, 9.975, 20.25], [8.142, 9.894, 18.318], [4.626, 1.829, 23.465], [8.896, 1.723, 17.894], [4.569, 6.165, 19.731], [1.002, 9.733, 18.265], [6.23, 3.556, 18.128], [4.395, 2.206, 18.07], [1.122, 1.83, 23.464], [4.22, 2.124, 15.15], [1.122, 3.296, 22.072], [1.124, 7.08, 23.458], [2.664, 7.241, 19.529], [2.849, 4.902, 16.095], [9.951, 3.318, 18.574], [6.382, 0.539, 23.836], [4.625, 3.291, 22.07], [2.874, 5.787, 23.824], [9.878, 9.667, 22.365], [8.121, 5.822, 21.881], [2.873, 4.41, 22.36], [8.122, 3.295, 22.074], [1.116, 5.82, 21.878], [4.517, 4.7, 18.37], [9.856, 4.683, 20.177], [6.343, 7.231, 20.073], [9.768, 8.567, 18.614], [0.383, 7.019, 17.898], [2.875, 8.227, 23.89], [2.776, 4.749, 20.232], [4.68, 0.96, 19.842], [9.818, 7.25, 20.143], [6.376, 5.787, 23.838], [9.712, 9.425, 15.927], [6.375, 8.229, 23.895], [3.044, 8.891, 18.227], [6.381, 9.662, 22.368], [8.133, 0.572, 21.883], [1.158, 0.746, 19.745], [8.043, 5.959, 19.738], [6.374, 4.414, 22.364], [4.797, 10.108, 18.347], [9.873, 2.981, 23.892], [2.875, 0.538, 23.832], [8.127, 7.077, 23.466], [2.874, 2.979, 23.89], [1.104, 4.672, 18.178], [9.878, 9.961, 20.219], [1.127, 8.547, 22.068], [9.872, 5.788, 23.834], [2.878, 9.663, 22.365], [1.351, 10.254, 15.632], [8.039, 0.518, 16.41], [6.493, 2.013, 19.63], [4.876, 0.818, 16.484], [5.962, 4.371, 16.12], [7.887, 6.765, 15.063], [6.581, 1.911, 16.868], [4.716, 7.595, 18.174], [2.904, 2.03, 20.103], [9.917, 2.028, 20.142], [9.412, 2.362, 13.919], [4.157, 4.032, 14.853], [0.325, 6.906, 14.779], [8.082, 1.133, 14.54], [9.211, 2.027, 11.986], [2.862, 4.227, 13.327], [9.053, 3.831, 15.278], [9.219, 8.022, 14.508], [6.377, 9.865, 16.317], [2.932, 0.106, 16.782], [7.429, 4.861, 14.826], [2.361, 8.08, 16.455], [2.469, 9.936, 14.026], [1.456, 6.354, 16.305]]}, "structure_after_r2SCAN": {"cell_angstrom": [10.5, 10.5, 29.0], "elements": "O O Si O O O O Si Si O O Si O O O Si O O Si Si Si O O Si O O O Si O O Si Si O O O O O Si Si O O O Si Si O O Si O O Si O O O O O O O O O Si O Si Si O O O O Si Si O O Si O Hf O Hf O Hf Hf O O Hf Hf O O O O Hf O O O O O O O Hf O Hf O Hf O Hf O O Hf O O Hf O O O Hf O Hf O O O O O Hf O O O Hf O O O O Hf Hf O Hf Hf Hf O O O Hf O O O O O Hf Zr Zr O Zr O O O O O O Zr Zr O O O O O Zr O O Zr O O Zr", "tags": "011101000101001110010010000011001100010010101110111010100001101011110111112211121121222211222112111112122111222222221111121112121221121222211222111111111111111111111111", "positions_angstrom": [[2.293, 9.936, 7.081], [7.853, 0.592, 9.928], [4.712, 7.648, 11.878], [3.019, 5.152, 10.687], [10.026, 10.475, 7.286], [8.253, 8.928, 12.585], [7.614, 9.796, 5.977], [3.198, 8.731, 6.486], [0.568, 2.601, 8.554], [3.854, 1.241, 12.438], [9.346, 1.275, 5.189], [3.172, 10.269, 12.539], [1.461, 1.271, 8.561], [9.196, 4.045, 5.32], [5.845, 2.822, 11.685], [6.19, 6.507, 9.683], [6.245, 7.34, 12.41], [6.15, 9.936, 8.133], [1.002, 10.329, 7.98], [6.375, 4.302, 12.044], [3.392, 6.002, 7.362], [3.493, 7.612, 7.639], [5.497, 4.872, 13.328], [0.441, 7.893, 5.686], [5.853, 1.203, 6.171], [0.282, 7.858, 7.328], [1.754, 5.787, 7.429], [6.083, 5.442, 6.628], [7.37, 7.6, 10.091], [5.272, 0.516, 10.463], [0.398, 6.431, 8.138], [9.341, 2.633, 6.11], [6.377, 5.165, 10.641], [3.722, 2.688, 10.142], [2.081, 8.043, 5.414], [0.166, 2.857, 7.012], [4.703, 9.292, 6.004], [3.047, 4.025, 9.559], [6.062, 10.117, 6.516], [10.09, 9.16, 5.105], [3.508, 6.778, 12.568], [6.029, 2.026, 8.632], [2.528, 5.533, 12.155], [9.2, 10.286, 5.881], [0.903, 9.31, 9.223], [1.504, 3.75, 9.164], [0.804, 9.662, 10.776], [9.614, 5.577, 7.542], [10.191, 10.769, 11.011], [4.657, 1.848, 11.175], [9.734, 2.38, 9.412], [6.267, 6.156, 8.071], [0.942, 5.856, 12.139], [4.55, 5.86, 6.161], [2.241, 10.162, 11.236], [10.116, 6.56, 5.174], [7.469, 5.895, 5.855], [5.995, 3.833, 6.632], [8.076, 2.392, 7.089], [6.371, 0.579, 9.292], [4.34, 9.142, 12.363], [9.087, 5.544, 5.966], [9.132, 1.393, 10.546], [3.85, 4.76, 8.332], [0.409, 8.333, 11.603], [8.953, 6.618, 11.82], [4.839, 7.271, 10.272], [-0.022, 6.812, 11.29], [6.465, 2.39, 7.114], [7.788, 4.321, 12.877], [0.237, 6.508, 9.718], [7.695, 7.697, 11.7], [6.052, 5.299, 19.86], [7.904, 1.447, 19.509], [4.303, 1.204, 21.588], [7.795, 2.465, 23.166], [0.236, 1.659, 14.66], [0.659, 6.675, 19.468], [2.486, 4.08, 18.238], [6.041, 3.616, 23.595], [7.803, 4.999, 17.961], [6.105, 9.228, 18.331], [9.541, 5.051, 22.064], [0.855, 2.773, 17.905], [4.303, 6.453, 21.582], [9.548, 1.175, 23.541], [0.792, 1.209, 21.583], [4.297, 7.713, 23.164], [2.569, 10.599, 19.842], [7.734, 7.967, 17.922], [9.551, 8.866, 23.593], [7.799, 9.181, 21.78], [4.3, 9.18, 21.775], [6.123, 10.561, 19.971], [7.821, 10.462, 18.081], [4.296, 2.465, 23.166], [8.596, 2.263, 17.643], [4.254, 6.75, 19.457], [0.706, 10.332, 17.947], [5.918, 4.103, 17.93], [4.088, 2.779, 17.748], [0.793, 2.466, 23.165], [4.032, 2.514, 14.86], [0.792, 3.933, 21.774], [0.794, 7.716, 23.16], [2.353, 7.834, 19.303], [2.566, 5.19, 16.038], [9.616, 3.904, 18.241], [6.052, 1.175, 23.538], [4.295, 3.927, 21.772], [2.545, 6.424, 23.526], [9.548, 10.303, 22.067], [7.791, 6.459, 21.583], [2.544, 5.046, 22.061], [7.793, 3.932, 21.776], [0.787, 6.456, 21.58], [4.242, 5.279, 18.13], [9.538, 5.29, 19.865], [6.039, 7.804, 19.784], [9.468, 9.169, 18.29], [0.092, 7.608, 17.633], [2.545, 8.863, 23.592], [2.426, 5.337, 19.903], [4.323, 1.566, 19.552], [9.491, 7.864, 19.848], [6.046, 6.424, 23.54], [9.43, 9.819, 15.831], [6.045, 8.865, 23.597], [2.749, 9.441, 18.011], [6.051, 10.299, 22.069], [7.803, 1.208, 21.585], [0.831, 1.381, 19.432], [7.74, 6.563, 19.436], [6.044, 5.05, 22.066], [4.489, 10.663, 18.116], [9.543, 3.617, 23.593], [2.545, 1.174, 23.534], [7.797, 7.713, 23.168], [2.544, 3.615, 23.592], [0.754, 5.293, 17.861], [9.576, 10.576, 19.91], [0.798, 9.183, 21.77], [9.542, 6.425, 23.536], [2.548, 10.299, 22.067], [1.114, 10.593, 15.441], [7.753, 1.018, 16.195], [6.159, 2.585, 19.382], [4.621, 1.272, 16.244], [5.702, 4.843, 15.957], [7.708, 7.073, 14.946], [6.305, 2.385, 16.628], [4.404, 8.158, 17.91], [2.567, 2.638, 19.749], [9.602, 2.653, 19.848], [9.266, 2.739, 13.734], [3.957, 4.403, 14.739], [0.082, 7.301, 14.618], [7.935, 1.493, 14.308], [8.951, 2.302, 11.83], [2.683, 4.369, 13.218], [8.879, 4.129, 15.248], [8.968, 8.401, 14.406], [6.104, 10.314, 16.106], [2.673, 0.592, 16.524], [7.272, 5.171, 14.74], [2.098, 8.524, 16.273], [2.262, 10.13, 13.866], [1.211, 6.776, 16.145]]}, "run_times": ["melt and quench of 2 cells with the learned potential PET-MAD, 64 runs (168 atoms): 2,068 to 5,684 s each on 4 vCPUs (AMD EPYC, Intel Xeon).", "r²SCAN relaxation, 127 runs (168 atoms): 86 to 1,013 s each on 16 vCPUs (AMD EPYC, Intel Xeon).", "HSE06 single point, 4 runs (168 atoms): 453 to 601 s each on 16 vCPUs (AMD EPYC)."]}